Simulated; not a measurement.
{"formula": "Sc6GeSi2Se3", "space_group": "C2/m", "property": "Bader charges", "method": {"name": "r²SCAN, with Bader's analysis of the density", "program": "our DFT code", "known_error": "In our tests on over 100 crystals, our DFT code's and VASP's mean charges of an element differed by 0.01 e in the median, and by about 0.3 e at most, in perchlorates, where our DFT code's match a calculation with all the electrons."}, "notes": ["A Bader charge is not an oxidation state: in a salt it's usually smaller, and in an alloy it also counts how the atoms share the space.", "Our own script averages the atoms' charges, and gives any maximum of the density on a bond between two like atoms of a non-metal or metalloid to those atoms.", "Electrons between the atoms, as in an electride, count as an atom's unless the density has a maximum there."], "values": {"mean_charges_e": {"Sc": 1.62, "Ge": -1.82, "Si": -1.85, "Se": -1.4}, "mean_basin_volumes_Å3": {"Sc": 11.4, "Ge": 30.2, "Si": 30.1, "Se": 29.8}}, "structure": {"cell": {"a": 17.017, "b": 3.861, "c": 7.818, "beta": 104.48}, "sites": [["Sc", "4i", 0.1641, 0, 0.092], ["Sc", "4i", 0.1699, 0, 0.5757], ["Sc", "4i", 0.4966, 0, 0.7567], ["Ge", "2a", 0, 0, 0], ["Si", "4i", 0.3332, 0, 0.6663], ["Se", "2c", 0, 0, 0.5], ["Se", "4i", 0.3335, 0, 0.1665]], "relaxed_in": "r²SCAN", "starting_structure": "a calculated one from the Alexandria database"}, "ground_state": {"method": "r²SCAN", "program": "our DFT code", "energy_above_hull_meV_per_atom": 51, "magnetic_order": "none"}, "run_times": {"this_property": ["Our DFT code, r²SCAN single point with Bader charges (12 atoms, 405 k-points): 22 s on 16 vCPUs (AMD EPYC)."]}}